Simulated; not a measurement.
{"formula": "Mg3WN4", "space_group": "Pmn2_1", "property": "point defect", "of": {"defect": "Mg on W's site"}, "method": {"name": "r²SCAN supercell at one k-point, searched from several starting structures in PBEsol, corrected for its size, and set against HSE06's band edges", "program": "VASP 6.6.1, with our DFT code for the band edges and the permittivity, and pydefect 0.10.1 for the correction", "known_error": "This sort of defect wasn't checked systematically, but donors' levels deeper than 0.1 eV were 0.4 eV from measured ones on average, and anion vacancies' 0.6 eV; formation energies were 0.5 eV off for Schottky and Frenkel pairs, nearly all in halides, and a like calculation of neutral oxygen vacancies was 0.8 eV off."}, "notes": ["Charges from +4 to −4 were calculated, in a supercell of 64 atoms whose images lie 10.3 Å apart. There, at one mean-value k-point, away from Γ, VASP relaxed 39 defect structures with PBEsol, and then, with r²SCAN, the best at each charge that the defect held. A relaxation stops, often at its first step in the second functional, once it is predicted to gain under 4 meV more in the first or 8 meV in the second, and that gain is counted. One that runs out of steps may have up to 50 meV left. The size correction (after Kumagai and Oba) uses a static permittivity of 8.0 to 9.9 by axis.", "The remaining notes are on the crystal's structure and ground state.", "The gap in r²SCAN is typically 20 to 30% too narrow, by our tests."], "caution": "Some of these results are doubtful; see the notes after them.", "structure": {"cell": {"a": 6.734, "b": 5.821, "c": 5.243}, "sites": [["Mg", "2a", 0, 0.1622, 0], ["Mg", "4b", 0.2477, 0.3312, 0.4994], ["W", "2a", 0, 0.8295, 0.4911], ["N", "2a", 0, 0.1361, 0.5978], ["N", "2a", 0, 0.8271, 0.1378], ["N", "4b", 0.2308, 0.6772, 0.5986]], "relaxed_in": "r²SCAN", "starting_structure": "a calculated one from the Open Quantum Materials Database"}, "values": {"host_band_gap_eV": 4.83, "stable_charges": null, "transition_levels": [{"charges": "+3/+2", "above_valence_band_eV": 0.57, "below_conduction_band_eV": 4.25}, {"charges": "+2/+1", "above_valence_band_eV": 1.57, "below_conduction_band_eV": 3.26}, {"charges": "+1/0", "above_valence_band_eV": null, "below_conduction_band_eV": null}, {"charges": "0/-1", "above_valence_band_eV": null, "below_conduction_band_eV": null}, {"charges": "-1/-2", "above_valence_band_eV": 2.46, "below_conduction_band_eV": 2.36}, {"charges": "-2/-3", "above_valence_band_eV": 2.92, "below_conduction_band_eV": 1.91}, {"charges": "-3/-4", "above_valence_band_eV": 4.0, "below_conduction_band_eV": 0.82}], "growth_for_these_energies": {"favours_the_defect": "most", "chemical_potentials_from_elements_at_0_K_eV": {"Mg": -0.85, "W": -1.94}, "in_equilibrium_with": ["N₂ gas at 1000 K and 1 bar", "solid Mg₃N₂ from the Materials Project"]}, "opposite_growth": {"chemical_potentials_from_elements_at_0_K_eV": {"Mg": -0.31, "W": -0.3}, "in_equilibrium_with": ["solid MgWN₂ (structure by analogy)"], "adds_to_formation_energy_eV": 1.09}, "unpaired_electrons": {"+3": 1, "+2": 0, "+1": 3, "0": 0, "-1": 3, "-2": 2, "-3": 1, "-4": 0}, "capture_of_a_carrier": {"charge_before": -2, "captures": "hole", "zero_phonon_line_eV": 2.46, "relaxation_energy_eV": 0.52, "mean_phonon_energy_meV": 51, "huang_rhys_factor": 10.2, "classical_barrier_to_nonradiative_capture_eV": 1.81, "emission_peak_if_radiative_eV": 1.94, "emission_width_at_300_K_eV": 0.44}}, "ground_state": {"method": "r²SCAN", "program": "our DFT code", "energy_above_hull_meV_per_atom": 0, "magnetic_order": "none"}, "notes_on_the_results": {"notes": ["Aligned by the mean electrostatic potential, HSE06's valence-band top lies 0.54 eV below r²SCAN's, and its conduction-band bottom 0.21 eV above r²SCAN's, whose gap is 4.07 eV with the supercell's settings. These values leave out spin–orbit coupling, which narrows the ground state's gap by 0.06 eV. Unless it is said below, a deep level stays put while those edges move, so its depth changes by that edge's shift.", "At a charge of −4, it has 4 N at 2.07 Å, where W had 4 N at 1.87 Å. At a charge of −3, with one unpaired electron and 60% of the atoms' spin on one N, it has 4 N at 2.02 to 2.15 Å, where W had 4 N at 1.87 Å. At a charge of −2, with two unpaired electrons and 74% of the atoms' spin on three N, it has 4 N at 2.00 to 2.11 Å, where W had 4 N at 1.87 Å. At a charge of −1, with three unpaired electrons and 86% of the atoms' spin on four N, it has 4 N at 2.04 Å, where W had 4 N at 1.87 Å. At a charge of +1, with three unpaired electrons and 87% of the atoms' spin on four N, it has 4 N at 1.94 to 2.23 Å, where W had 4 N at 1.87 Å, and lies 0.7 Å off the site, and one N atom has moved 1.2 Å off its site, and two N have formed a bond of 1.33 Å.", "At a charge of −2 the defect can capture a hole from the valence-band top, which frees 2.46 eV. The atoms then move, by 1.5 amu^½ Å in mass-weighted distance, and give 0.52 eV to phonons, so the emission peaks at 1.94 eV. Of that relaxation, 0.24 eV is the correction for the cell's size, mostly for the ions' polarisation beyond it. The motion and its forces are only those within the cell. By the forces that set off that motion, the phonons' mean energy is 51 meV, and so the Huang–Rhys factor is 10. That makes the band 0.38 eV wide at half its height in the cold, and 0.44 eV at 300 K. The two states' parabolas cross 1.8 eV up, which is the classical barrier to capture without light. Any error in HSE06's gap passes into these energies. Stiff modes rule the phonons' mean energy, so the Huang–Rhys factor is a lower bound. In our tests in GaN, this method's emission peaks were 0.15 to 0.9 eV too low.", "The closed shell at a charge of 0 came out unstable beside a stable open one, from whose structure it wasn't started. So a lower form or spin of it may have been missed, and its energy and levels aren't settled. That charge may be the lowest in mid-gap, so the energy there isn't settled.", "These numbers aren't settled, and are only for information. The charges that came out stable are +3, +2, +1, −1, −2, −3 and −4. With the Fermi level at the valence-band top, the formation energy came out at 3.58 eV at a charge of +4 and 7.01 eV at 0. Counted from the valence-band top, the runs put the level (+1/−1) at 1.80 eV. In mid-gap the formation energy came out at 6.29 eV.", "N₂ is taken as no richer than at 1000 K and 1 bar, and all else is at 0 K. With the Fermi level less than 0.31 eV below the conduction-band bottom its energy is below zero, so it would form until it had pushed the Fermi level back.", "The size correction reaches 4.4 eV, so the energy at a charge of +3, −3 and −4 is less sure. Its structure at a charge of +3, +2 and 0 isn't described here, and may differ by bonds that are broken or made. Each charge's spin was chosen at a k-point that splits degenerate levels, and in PBEsol unless another came close there, so a higher one may be the true one. Only the nearest neighbours are listed, so longer bonds may be left out. HSE06 often makes so wide a gap too narrow, by a few tenths of an eV or, in the widest, by over 2 eV, so levels may lie further from one edge or both than is given, and one just inside the true gap may be missed. The edges' error also passes into the formation energies of charged states, and of those with a shallow or localised carrier."]}, "run_times": {"this_property": ["Our DFT code, r²SCAN single point (16 atoms, 48 k-points): 9 s on 4 vCPUs (Intel Xeon 6975P-C).", "Our DFT code, HSE06 single point with band energies (16 atoms, 36 k-points, bands at 8 k-points): 68 s on 16 vCPUs (AMD EPYC).", "Our DFT code, r²SCAN single point with band energies (16 atoms, 108 k-points, bands at 4 k-points): 16 s on 4 vCPUs (Intel Xeon 6975P-C).", "Our DFT code, r²SCAN DFPT Γ-point phonons, permittivity and Born charges with their ground state (16 atoms, 48 k-points, further k-points of its own for the field's response): 95 s on 4 vCPUs (Intel Xeon Platinum 8488C).", "pydefect, finite-size charge corrections, 46 runs: 2 to 4 s each on 4 vCPUs, summing to 1.9 min.", "Its runs, timed or not, include those on the perfect crystal, and any on an element, but not those behind its hull of competing phases."]}}